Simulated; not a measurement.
{"material": "amorphous Si₃N₄ on Si", "family": "amorphous insulators on silicon, germanium and other cubic channels", "design": {"channel": "Si", "host": "Si", "guest": null, "share": 0.2, "nitrogen": 1}, "what": "one periodic stack of amorphous Si₃N₄ and Si(001), with two interfaces", "formula": "N100Si155", "method": "A stack is periodic, with two abrupt interfaces on Si(001), and has no native oxide, interlayer, hydrogen or fixed charge. The insulator has just enough extra anions to take the electrons of the faces' cut bonds. The insulator was melted and quenched between the faces by the learned potential PET-MAD, with every mass set to 25 u, under restraints that keep the channel whole, its back bonds free of anions, the anions apart and the film unpolarised. Then r²SCAN relaxed it for up to about eight steps at one k-point, with the channel's inner planes held, and lined up the two sides by the potentials at their atoms. The insulator's edges are medians over 4 cells of the glass alone, which PET-MAD quenched and r²SCAN relaxed. They are from PBE0 with 1/ε∞ of exact exchange, in one snapshot of PET-MAD's zero-point and 300 K vibrations. The channel's edges are HSE06's at r²SCAN's lattice, with the valence edge raised as spin–orbit coupling raises r²SCAN's. The code is our DFT code, but for the channel's lattice and spin–orbit shift and the glass's ε∞, which are VASP's.", "check_against_measurements": {"summary": "This method failed its check, against internal photoemission from one group on 12 channels and photoemission from seven groups on silicon. Between channels, a change in the insulator's conduction edge over the channel's valence edge was 0.68 eV off (root mean square), where 0.5 was allowed and predicting no change gives 0.70. A change of insulator was 0.69 eV off for electrons, against 0.64, and 0.87 for holes, against 0.92. Without silica, both were about twice as far off as predicting no change. Against internal photoemission, the conduction edges of insulators other than silica lay 0.5 eV too low on silicon, on average, and 0.5 eV too high on germanium. Barriers for holes were 0.7 eV too high on average, and Al₂O₃'s and HfO₂'s on silicon 0.9 to 2.3 eV too high. Nine of the alloy channels weren't compared, SiGe among them. The channel's gap, which the barrier for electrons subtracts, is unchecked, as are the density, the permittivity and the bonds.", "properties": {}}, "caveats": ["The potential feels no long-range field, and it sets where the ions near the interface end up, and so the interface's dipole. Melting eight pairs again in r²SCAN moved their mean barriers by up to 0.7 eV, and the standard errors leave that out.", "A stack has a gap if r²SCAN gives it over 0.3 eV at its one k-point. The others are averaged in, and the mean is unsound if they are the majority.", "By our own rule, a cell is partly crystallised if its cations' strongest Bragg peak is over half a perfect crystal's. Glassy ones have 0.15 to 0.4 of it, and some lie between.", "The hybrid's gaps of these glasses can miss those of real films by about 2 eV either way. Silica's is 9.9 eV against a measured 8.9 (Afanas'ev and Stesmans, 2000)."], "this_stack": {"electron_barrier_ev": null, "hole_barrier_ev": null, "r2scan_gap_at_one_k_point_ev": 0.031}, "mean_of_all_stacks": {"electron_barrier_ev": null, "hole_barrier_ev": null, "percent_with_a_gap": 20.0}, "partly_crystallised": false, "strongest_bragg_peak_of_the_cations": 0.202, "mean_atom_of_the_channel_faces": {"bonds_to_insulator_anions": 1.938, "bonds_to_insulator_cations": 0.312, "bonds_along_the_face": 0.0, "share_with_under_four_bonds": 0.062}, "largest_force_left_ev_angstrom": 0.088, "quench_ps": 13.8, "structure_from_learned_potential": {"lattice_angstrom": [[10.88, 0.0, 0.0], [0.0, 10.88, 0.0], [0.0, 0.0, 32.007]], "sites_fractional": [["Si", 0.9612, 0.9755, 0.4267], ["Si", 0.2669, 0.2722, 0.4264], ["Si", 0.9748, 0.4842, 0.4264], ["Si", 0.2661, 0.7712, 0.4335], ["Si", 0.4622, 0.0024, 0.4187], ["Si", 0.7737, 0.2717, 0.4277], ["Si", 0.4751, 0.4703, 0.431], ["Si", 0.7499, 0.7582, 0.4327], ["Si", 0.1306, 0.3892, 0.3835], ["Si", 0.357, 0.1346, 0.3758], ["Si", 0.1182, 0.8699, 0.3872], ["Si", 0.3689, 0.6203, 0.3884], ["Si", 0.6298, 0.3826, 0.3842], ["Si", 0.8642, 0.1195, 0.3823], ["Si", 0.6178, 0.8786, 0.388], ["Si", 0.8545, 0.6169, 0.3839], ["Si", 0.0024, 0.2494, 0.3427], ["Si", 0.239, 0.9921, 0.3396], ["Si", 0.9943, 0.744, 0.3431], ["Si", 0.2519, 0.5073, 0.3397], ["Si", 0.5037, 0.2535, 0.3404], ["Si", 0.743, 0.9955, 0.3404], ["Si", 0.4976, 0.7458, 0.3442], ["Si", 0.7444, 0.4982, 0.338], ["Si", 0.125, 0.125, 0.2974], ["Si", 0.375, 0.375, 0.2974], ["Si", 0.125, 0.625, 0.2974], ["Si", 0.375, 0.875, 0.2974], ["Si", 0.625, 0.125, 0.2974], ["Si", 0.875, 0.375, 0.2974], ["Si", 0.625, 0.625, 0.2974], ["Si", 0.875, 0.875, 0.2974], ["Si", 0.0, 0.0, 0.2549], ["Si", 0.25, 0.25, 0.2549], ["Si", 0.0, 0.5, 0.2549], ["Si", 0.25, 0.75, 0.2549], ["Si", 0.5, 0.0, 0.2549], ["Si", 0.75, 0.25, 0.2549], ["Si", 0.5, 0.5, 0.2549], ["Si", 0.75, 0.75, 0.2549], ["Si", 0.125, 0.375, 0.2124], ["Si", 0.375, 0.125, 0.2124], ["Si", 0.125, 0.875, 0.2124], ["Si", 0.375, 0.625, 0.2124], ["Si", 0.625, 0.375, 0.2124], ["Si", 0.875, 0.125, 0.2124], ["Si", 0.625, 0.875, 0.2124], ["Si", 0.875, 0.625, 0.2124], ["Si", 0.0, 0.25, 0.17], ["Si", 0.25, 0.0, 0.17], ["Si", 0.0, 0.75, 0.17], ["Si", 0.25, 0.5, 0.17], ["Si", 0.5, 0.25, 0.17], ["Si", 0.75, 0.0, 0.17], ["Si", 0.5, 0.75, 0.17], ["Si", 0.75, 0.5, 0.17], ["Si", 0.125, 0.125, 0.1275], ["Si", 0.375, 0.375, 0.1275], ["Si", 0.125, 0.625, 0.1275], ["Si", 0.375, 0.875, 0.1275], ["Si", 0.625, 0.125, 0.1275], ["Si", 0.875, 0.375, 0.1275], ["Si", 0.625, 0.625, 0.1275], ["Si", 0.875, 0.875, 0.1275], ["Si", 0.014, 0.9932, 0.0849], ["Si", 0.2509, 0.2466, 0.0862], ["Si", 0.9994, 0.4988, 0.0848], ["Si", 0.2549, 0.75, 0.0843], ["Si", 0.5018, 0.9976, 0.0823], ["Si", 0.7534, 0.2506, 0.085], ["Si", 0.5038, 0.4975, 0.0851], ["Si", 0.748, 0.7529, 0.085], ["Si", 0.1273, 0.3719, 0.0435], ["Si", 0.3739, 0.128, 0.042], ["Si", 0.1499, 0.8839, 0.0389], ["Si", 0.3724, 0.6167, 0.0433], ["Si", 0.64, 0.3837, 0.0426], ["Si", 0.8815, 0.1194, 0.046], ["Si", 0.6297, 0.8744, 0.0379], ["Si", 0.8873, 0.6382, 0.0449], ["Si", 0.0341, 0.2132, 0.0082], ["Si", 0.2468, 0.034, 0.9877], ["Si", 0.0232, 0.7533, 0.0015], ["Si", 0.2733, 0.4638, 0.0004], ["Si", 0.5051, 0.2568, 0.0049], ["Si", 0.8092, 0.9645, 0.0023], ["Si", 0.5046, 0.7275, 0.9995], ["Si", 0.7425, 0.5441, 0.0015], ["Si", 0.8797, 0.1528, 0.6998], ["N", 0.7458, 0.5651, 0.6895], ["Si", 0.0761, 0.0653, 0.5105], ["N", 0.336, 0.8265, 0.6531], ["Si", 0.3589, 0.9865, 0.486], ["Si", 0.6343, 0.8941, 0.795], ["N", 0.0467, 0.9544, 0.9088], ["N", 0.6171, 0.3513, 0.697], ["Si", 0.8911, 0.2989, 0.7869], ["N", 0.5361, 0.3028, 0.5225], ["N", 0.9142, 0.3405, 0.4462], ["Si", 0.4715, 0.8038, 0.7362], ["N", 0.7948, 0.2199, 0.822], ["N", 0.5824, 0.1494, 0.9796], ["Si", 0.1042, 0.9303, 0.8535], ["N", 0.0087, 0.2176, 0.5277], ["N", 0.8085, 0.9936, 0.8713], ["Si", 0.284, 0.1369, 0.7436], ["Si", 0.3213, 0.1363, 0.9031], ["Si", 0.385, 0.8047, 0.8323], ["N", 0.6185, 0.1476, 0.751], ["N", 0.1691, 0.2424, 0.4648], ["N", 0.2567, 0.9138, 0.8348], ["N", 0.5061, 0.6487, 0.725], ["Si", 0.0294, 0.846, 0.5602], ["N", 0.772, 0.9759, 0.7914], ["N", 0.4201, 0.7243, 0.5855], ["Si", 0.739, 0.4837, 0.5747], ["Si", 0.5019, 0.4615, 0.5214], ["Si", 0.9951, 0.662, 0.8434], ["Si", 0.9044, 0.9109, 0.9315], ["N", 0.6436, 0.8367, 0.5456], ["Si", 0.3667, 0.0333, 0.8228], ["N", 0.948, 0.1977, 0.8921], ["N", 0.4033, 0.269, 0.9119], ["Si", 0.7539, 0.1276, 0.7796], ["N", 0.1165, 0.5876, 0.8192], ["Si", 0.5213, 0.2207, 0.8769], ["N", 0.4642, 0.4055, 0.7648], ["N", 0.6166, 0.6287, 0.9813], ["N", 0.3946, 0.4844, 0.5615], ["N", 0.6804, 0.2304, 0.4686], ["N", 0.8253, 0.4198, 0.7582], ["N", 0.8799, 0.1792, 0.7516], ["Si", 0.2401, 0.4795, 0.567], ["N", 0.8632, 0.7872, 0.6638], ["Si", 0.3981, 0.3278, 0.8088], ["N", 0.2022, 0.3285, 0.5836], ["N", 0.9855, 0.0795, 0.4667], ["N", 0.7658, 0.0417, 0.6894], ["N", 0.8041, 0.0296, 0.9529], ["N", 0.209, 0.5881, 0.6106], ["Si", 0.2761, 0.7357, 0.6109], ["N", 0.8657, 0.3041, 0.6799], ["Si", 0.4927, 0.8883, 0.6434], ["N", 0.3916, 0.6509, 0.8101], ["N", 0.7387, 0.1139, 0.5509], ["Si", 0.4834, 0.5811, 0.5905], ["N", 0.2085, 0.988, 0.5057], ["N", 0.3584, 0.8994, 0.4403], ["N", 0.4329, 0.7945, 0.8824], ["Si", 0.5292, 0.2831, 0.7357], ["Si", 0.0606, 0.1104, 0.9196], ["Si", 0.7021, 0.693, 0.5365], ["Si", 0.9137, 0.7231, 0.48], ["N", 0.1806, 0.8187, 0.5741], ["N", 0.5954, 0.9441, 0.92], ["N", 0.7866, 0.5148, 0.9505], ["N", 0.1826, 0.7318, 0.722], ["Si", 0.393, 0.6711, 0.9134], ["Si", 0.043, 0.3156, 0.5745], ["N", 0.6554, 0.5935, 0.7896], ["N", 0.6699, 0.8029, 0.8385], ["N", 0.1161, 0.1311, 0.9715], ["Si", 0.6956, 0.2666, 0.5231], ["N", 0.9946, 0.6052, 0.8956], ["N", 0.4171, 0.7701, 0.9569], ["N", 0.1424, 0.4998, 0.5284], ["N", 0.7007, 0.5969, 0.8866], ["Si", 0.017, 0.2407, 0.4703], ["Si", 0.6297, 0.5571, 0.932], ["N", 0.9819, 0.4343, 0.6074], ["N", 0.4019, 0.2075, 0.7162], ["N", 0.1855, 0.3909, 0.6628], ["N", 0.254, 0.6304, 0.8887], ["Si", 0.2686, 0.5758, 0.8373], ["N", 0.7927, 0.9233, 0.609], ["Si", 0.5669, 0.3781, 0.6458], ["Si", 0.5931, 0.6284, 0.6784], ["Si", 0.2475, 0.8387, 0.5248], ["Si", 0.8821, 0.6533, 0.6913], ["Si", 0.8628, 0.9485, 0.6602], ["N", 0.0314, 0.3174, 0.8132], ["N", 0.7132, 0.388, 0.6183], ["Si", 0.7061, 0.8764, 0.8865], ["N", 0.4738, 0.5295, 0.919], ["N", 0.6052, 0.5599, 0.5528], ["N", 0.4392, 0.2799, 0.6359], ["Si", 0.8954, 0.9507, 0.8274], ["N", 0.2561, 0.1376, 0.6481], ["N", 0.8833, 0.8449, 0.4462], ["N", 0.4157, 0.3212, 0.4419], ["Si", 0.2763, 0.8417, 0.707], ["N", 0.4016, 0.3711, 0.9876], ["Si", 0.1513, 0.3561, 0.7117], ["Si", 0.11, 0.6226, 0.5019], ["N", 0.5222, 0.3119, 0.8367], ["N", 0.0056, 0.6023, 0.462], ["Si", 0.5165, 0.2356, 0.4733], ["Si", 0.4105, 0.1462, 0.6669], ["N", 0.3256, 0.1637, 0.7943], ["N", 0.3969, 0.8811, 0.523], ["N", 0.466, 0.0857, 0.4684], ["Si", 0.7573, 0.769, 0.6227], ["N", 0.0254, 0.0486, 0.8261], ["Si", 0.8011, 0.1586, 0.8726], ["Si", 0.1355, 0.5916, 0.926], ["N", 0.4297, 0.0847, 0.8679], ["Si", 0.3782, 0.4064, 0.9354], ["N", 0.785, 0.6538, 0.5837], ["Si", 0.0512, 0.1927, 0.8489], ["Si", 0.1285, 0.4378, 0.8004], ["Si", 0.6239, 0.0237, 0.7136], ["Si", 0.1442, 0.0868, 0.6851], ["N", 0.9898, 0.9936, 0.5513], ["N", 0.7599, 0.6887, 0.4859], ["N", 0.858, 0.6124, 0.8236], ["N", 0.5268, 0.9613, 0.596], ["N", 0.9952, 0.8223, 0.8364], ["N", 0.3293, 0.0134, 0.9401], ["Si", 0.4433, 0.8994, 0.9242], ["N", 0.7864, 0.3832, 0.5382], ["N", 0.8181, 0.7874, 0.9126], ["N", 0.1229, 0.4669, 0.7464], ["Si", 0.7663, 0.4074, 0.7068], ["N", 0.0014, 0.7417, 0.5239], ["N", 0.2728, 0.4193, 0.8229], ["N", 0.9374, 0.2139, 0.6011], ["Si", 0.8435, 0.6254, 0.914], ["N", 0.9257, 0.8672, 0.9842], ["N", 0.4692, 0.9137, 0.8032], ["N", 0.2312, 0.4691, 0.9472], ["N", 0.1033, 0.6669, 0.9697], ["N", 0.174, 0.1605, 0.8844], ["Si", 0.8969, 0.1256, 0.5599], ["N", 0.665, 0.1858, 0.8983], ["N", 0.2211, 0.7304, 0.4856], ["N", 0.0177, 0.5809, 0.6773], ["Si", 0.707, 0.6487, 0.837], ["Si", 0.4928, 0.846, 0.5607], ["N", 0.2369, 0.9974, 0.7182], ["N", 0.9895, 0.0514, 0.675], ["Si", 0.5061, 0.5637, 0.7722], ["Si", 0.6798, 0.9771, 0.5747], ["N", 0.6094, 0.769, 0.6505], ["N", 0.1482, 0.2074, 0.724], ["N", 0.6103, 0.8816, 0.7402], ["Si", 0.8654, 0.3332, 0.6271], ["N", 0.505, 0.0175, 0.6765], ["Si", 0.8184, 0.5737, 0.7741], ["Si", 0.6568, 0.0837, 0.9407], ["N", 0.5024, 0.5366, 0.4764], ["Si", 0.2715, 0.2888, 0.6299], ["Si", 0.0804, 0.6223, 0.7271], ["N", 0.9226, 0.6567, 0.7431], ["Si", 0.0939, 0.5096, 0.6384], ["N", 0.5222, 0.5326, 0.6405]]}, "structure_after_r2scan": {"lattice_angstrom": [[10.88, 0.0, 0.0], [0.0, 10.88, 0.0], [0.0, 0.0, 32.007]], "sites_fractional": [["Si", 0.9617, 0.9788, 0.4261], ["Si", 0.2688, 0.2735, 0.4255], ["Si", 0.976, 0.4877, 0.4252], ["Si", 0.2687, 0.7746, 0.4325], ["Si", 0.4655, 0.0043, 0.4176], ["Si", 0.7752, 0.2732, 0.4268], ["Si", 0.4772, 0.473, 0.4302], ["Si", 0.7513, 0.7609, 0.4315], ["Si", 0.132, 0.391, 0.3833], ["Si", 0.3579, 0.1359, 0.3756], ["Si", 0.1183, 0.8728, 0.3869], ["Si", 0.3704, 0.6226, 0.3877], ["Si", 0.6304, 0.3833, 0.3833], ["Si", 0.8656, 0.1223, 0.3813], ["Si", 0.6189, 0.88, 0.387], ["Si", 0.8553, 0.6195, 0.3831], ["Si", 0.0043, 0.2514, 0.3423], ["Si", 0.2409, 0.9928, 0.3395], ["Si", 0.9957, 0.7453, 0.3428], ["Si", 0.2527, 0.5074, 0.3395], ["Si", 0.5043, 0.2538, 0.34], ["Si", 0.7451, 0.9966, 0.34], ["Si", 0.4981, 0.7471, 0.3434], ["Si", 0.7457, 0.4989, 0.3377], ["Si", 0.125, 0.125, 0.2974], ["Si", 0.375, 0.375, 0.2974], ["Si", 0.125, 0.625, 0.2974], ["Si", 0.375, 0.875, 0.2974], ["Si", 0.625, 0.125, 0.2974], ["Si", 0.875, 0.375, 0.2974], ["Si", 0.625, 0.625, 0.2974], ["Si", 0.875, 0.875, 0.2974], ["Si", 0.0, 0.0, 0.2549], ["Si", 0.25, 0.25, 0.2549], ["Si", 0.0, 0.5, 0.2549], ["Si", 0.25, 0.75, 0.2549], ["Si", 0.5, 0.0, 0.2549], ["Si", 0.75, 0.25, 0.2549], ["Si", 0.5, 0.5, 0.2549], ["Si", 0.75, 0.75, 0.2549], ["Si", 0.125, 0.375, 0.2124], ["Si", 0.375, 0.125, 0.2124], ["Si", 0.125, 0.875, 0.2124], ["Si", 0.375, 0.625, 0.2124], ["Si", 0.625, 0.375, 0.2124], ["Si", 0.875, 0.125, 0.2124], ["Si", 0.625, 0.875, 0.2124], ["Si", 0.875, 0.625, 0.2124], ["Si", 0.0, 0.25, 0.17], ["Si", 0.25, 0.0, 0.17], ["Si", 0.0, 0.75, 0.17], ["Si", 0.25, 0.5, 0.17], ["Si", 0.5, 0.25, 0.17], ["Si", 0.75, 0.0, 0.17], ["Si", 0.5, 0.75, 0.17], ["Si", 0.75, 0.5, 0.17], ["Si", 0.125, 0.125, 0.1275], ["Si", 0.375, 0.375, 0.1275], ["Si", 0.125, 0.625, 0.1275], ["Si", 0.375, 0.875, 0.1275], ["Si", 0.625, 0.125, 0.1275], ["Si", 0.875, 0.375, 0.1275], ["Si", 0.625, 0.625, 0.1275], ["Si", 0.875, 0.875, 0.1275], ["Si", 0.0162, 0.9929, 0.0841], ["Si", 0.2521, 0.2438, 0.0858], ["Si", 0.9998, 0.4972, 0.0849], ["Si", 0.2554, 0.7481, 0.0842], ["Si", 0.5022, 0.996, 0.082], ["Si", 0.7532, 0.2494, 0.0852], ["Si", 0.504, 0.4957, 0.085], ["Si", 0.749, 0.7512, 0.0844], ["Si", 0.1268, 0.3693, 0.0432], ["Si", 0.371, 0.1225, 0.0411], ["Si", 0.1496, 0.8796, 0.0381], ["Si", 0.3706, 0.6133, 0.0427], ["Si", 0.6384, 0.3796, 0.0421], ["Si", 0.8768, 0.1156, 0.0453], ["Si", 0.6271, 0.8706, 0.0368], ["Si", 0.8843, 0.6319, 0.0441], ["Si", 0.0361, 0.2047, 0.0096], ["Si", 0.2449, 0.0278, 0.9865], ["Si", 0.02, 0.7474, 0.0015], ["Si", 0.2732, 0.459, 0.9997], ["Si", 0.5035, 0.2525, 0.0042], ["Si", 0.8059, 0.9597, 0.0015], ["Si", 0.5027, 0.7214, 0.999], ["Si", 0.7386, 0.5379, 0.0006], ["Si", 0.8789, 0.152, 0.6979], ["N", 0.7433, 0.5647, 0.6889], ["Si", 0.0805, 0.0714, 0.5089], ["N", 0.3359, 0.8262, 0.6514], ["Si", 0.3611, 0.9898, 0.4846], ["Si", 0.6353, 0.8879, 0.7928], ["N", 0.0436, 0.9485, 0.9078], ["N", 0.6159, 0.3499, 0.6955], ["Si", 0.8882, 0.2951, 0.7854], ["N", 0.5369, 0.3045, 0.5215], ["N", 0.9147, 0.3443, 0.4448], ["Si", 0.4668, 0.8078, 0.737], ["N", 0.7936, 0.2136, 0.8203], ["N", 0.5815, 0.1456, 0.9786], ["Si", 0.1006, 0.9247, 0.8526], ["N", 0.0097, 0.2215, 0.5263], ["N", 0.8038, 0.9899, 0.8691], ["Si", 0.2827, 0.134, 0.7413], ["Si", 0.3189, 0.1295, 0.9014], ["Si", 0.3801, 0.7964, 0.8313], ["N", 0.6177, 0.1451, 0.749], ["N", 0.1708, 0.245, 0.4644], ["N", 0.2539, 0.9074, 0.8335], ["N", 0.5025, 0.6513, 0.7246], ["Si", 0.0362, 0.8527, 0.5574], ["N", 0.7714, 0.9711, 0.7892], ["N", 0.4211, 0.7244, 0.5836], ["Si", 0.74, 0.485, 0.5736], ["Si", 0.5021, 0.4626, 0.5203], ["Si", 0.9919, 0.6568, 0.8423], ["Si", 0.903, 0.9034, 0.9315], ["N", 0.6455, 0.8359, 0.5442], ["Si", 0.3626, 0.0259, 0.8206], ["N", 0.9446, 0.1922, 0.8908], ["N", 0.3997, 0.2636, 0.9098], ["Si", 0.7528, 0.1232, 0.7776], ["N", 0.1129, 0.5808, 0.8184], ["Si", 0.5184, 0.2152, 0.8749], ["N", 0.4615, 0.4028, 0.7631], ["N", 0.6126, 0.6209, 0.9809], ["N", 0.3952, 0.4847, 0.5604], ["N", 0.6817, 0.2331, 0.4677], ["N", 0.8223, 0.4166, 0.7568], ["N", 0.8779, 0.1766, 0.7498], ["Si", 0.2406, 0.4812, 0.5653], ["N", 0.8615, 0.7859, 0.663], ["Si", 0.3957, 0.3228, 0.8069], ["N", 0.2017, 0.3304, 0.5819], ["N", 0.9867, 0.0835, 0.4657], ["N", 0.7651, 0.0408, 0.6873], ["N", 0.8019, 0.0233, 0.9517], ["N", 0.2099, 0.589, 0.609], ["Si", 0.2779, 0.7364, 0.6092], ["N", 0.8653, 0.3037, 0.6785], ["Si", 0.4929, 0.8877, 0.6419], ["N", 0.3874, 0.6436, 0.8097], ["N", 0.7403, 0.1143, 0.5497], ["Si", 0.4837, 0.5811, 0.5895], ["N", 0.2113, 0.9913, 0.5045], ["N", 0.3614, 0.9019, 0.4392], ["N", 0.429, 0.7883, 0.8812], ["Si", 0.5279, 0.2808, 0.7341], ["Si", 0.0565, 0.1046, 0.9187], ["Si", 0.7031, 0.6923, 0.5349], ["Si", 0.9157, 0.7262, 0.479], ["N", 0.1839, 0.8222, 0.5728], ["N", 0.5928, 0.9387, 0.9187], ["N", 0.7825, 0.5111, 0.9492], ["N", 0.1809, 0.7306, 0.7202], ["Si", 0.3898, 0.665, 0.9125], ["Si", 0.043, 0.3162, 0.5734], ["N", 0.6521, 0.5903, 0.7882], ["N", 0.6683, 0.7991, 0.8372], ["N", 0.1122, 0.124, 0.971], ["Si", 0.6957, 0.2681, 0.5222], ["N", 0.9913, 0.599, 0.8943], ["N", 0.4162, 0.7641, 0.9558], ["N", 0.1454, 0.5033, 0.5263], ["N", 0.6974, 0.592, 0.8853], ["Si", 0.0187, 0.2447, 0.4689], ["Si", 0.6263, 0.5534, 0.9308], ["N", 0.982, 0.4349, 0.606], ["N", 0.4009, 0.2057, 0.7145], ["N", 0.1855, 0.3911, 0.661], ["N", 0.2503, 0.6243, 0.8876], ["Si", 0.2646, 0.5684, 0.8366], ["N", 0.7932, 0.9212, 0.6075], ["Si", 0.5674, 0.3788, 0.6444], ["Si", 0.5909, 0.6299, 0.6779], ["Si", 0.2502, 0.8416, 0.5234], ["Si", 0.8807, 0.6516, 0.6902], ["Si", 0.8619, 0.9469, 0.6585], ["N", 0.0282, 0.3122, 0.8118], ["N", 0.7135, 0.3892, 0.6172], ["Si", 0.7045, 0.8724, 0.8853], ["N", 0.4707, 0.5243, 0.9178], ["N", 0.6056, 0.5599, 0.5514], ["N", 0.4391, 0.2807, 0.6343], ["Si", 0.8928, 0.9464, 0.826], ["N", 0.2556, 0.1388, 0.646], ["N", 0.8839, 0.8486, 0.4453], ["N", 0.4177, 0.3245, 0.4407], ["Si", 0.2761, 0.8401, 0.7053], ["N", 0.4003, 0.3656, 0.9863], ["Si", 0.15, 0.3555, 0.7097], ["Si", 0.1122, 0.6266, 0.5003], ["N", 0.5203, 0.3054, 0.8345], ["N", 0.007, 0.6054, 0.4609], ["Si", 0.518, 0.2384, 0.4722], ["Si", 0.41, 0.1465, 0.6649], ["N", 0.3244, 0.1564, 0.7921], ["N", 0.3991, 0.8854, 0.5219], ["N", 0.4678, 0.0888, 0.467], ["Si", 0.7567, 0.7669, 0.6212], ["N", 0.0234, 0.0429, 0.8251], ["Si", 0.7974, 0.1537, 0.8712], ["Si", 0.1318, 0.5857, 0.9252], ["N", 0.4267, 0.0782, 0.8656], ["Si", 0.3755, 0.4008, 0.934], ["N", 0.7851, 0.6523, 0.5823], ["Si", 0.0478, 0.1877, 0.8478], ["Si", 0.1251, 0.4326, 0.7989], ["Si", 0.623, 0.0225, 0.7116], ["Si", 0.1435, 0.0868, 0.6828], ["N", 0.9938, 0.9985, 0.5499], ["N", 0.762, 0.6902, 0.4845], ["N", 0.8551, 0.6075, 0.8222], ["N", 0.5294, 0.9605, 0.5947], ["N", 0.9922, 0.8172, 0.8351], ["N", 0.3276, 0.0075, 0.9389], ["Si", 0.4413, 0.8926, 0.923], ["N", 0.787, 0.3835, 0.5375], ["N", 0.8162, 0.7823, 0.9114], ["N", 0.1199, 0.4644, 0.7449], ["Si", 0.7646, 0.406, 0.7054], ["N", 0.003, 0.7452, 0.5228], ["N", 0.2693, 0.4126, 0.8211], ["N", 0.9382, 0.2143, 0.5998], ["Si", 0.8401, 0.6196, 0.9128], ["N", 0.9218, 0.8613, 0.9842], ["N", 0.4651, 0.9002, 0.7996], ["N", 0.2294, 0.4649, 0.9464], ["N", 0.0979, 0.6624, 0.9684], ["N", 0.1704, 0.1544, 0.8836], ["Si", 0.8984, 0.1275, 0.5583], ["N", 0.6611, 0.1799, 0.8969], ["N", 0.2238, 0.7334, 0.4844], ["N", 0.0169, 0.5808, 0.6757], ["Si", 0.7046, 0.6444, 0.8358], ["Si", 0.4946, 0.8461, 0.5591], ["N", 0.2355, 0.9958, 0.7155], ["N", 0.9883, 0.0507, 0.6731], ["Si", 0.5013, 0.5613, 0.7712], ["Si", 0.6816, 0.9763, 0.5733], ["N", 0.6093, 0.7686, 0.6491], ["N", 0.1483, 0.2064, 0.7217], ["N", 0.6079, 0.8819, 0.7383], ["Si", 0.8657, 0.3334, 0.6257], ["N", 0.5045, 0.0179, 0.6745], ["Si", 0.8152, 0.5702, 0.7727], ["Si", 0.6542, 0.0779, 0.9395], ["N", 0.5021, 0.5389, 0.4757], ["Si", 0.272, 0.2897, 0.6279], ["Si", 0.0793, 0.6198, 0.7258], ["N", 0.9217, 0.6519, 0.7419], ["Si", 0.0944, 0.5105, 0.6368], ["N", 0.5219, 0.5334, 0.6396]]}, "definitions": "The barrier for holes is the channel's valence edge less the insulator's, and that for electrons is the insulator's conduction edge less the channel's. By our own rule, the glass's valence edge passes over one filled level for every 20 anions, which in oxides usually puts it 0.2 to 0.7 eV under the highest, and with nitrogen can put it further. Its conduction edge passes over up to as many empty levels that are spread over fewer than ten atoms.", "notes_on_the_results": {"why_null": "Most of this design's stacks have no gap, so charge can cross their interfaces and pin the line-up. The mean barriers are left null, as are those of each stack with no gap."}, "run_times": ["r²SCAN and HSE06 on the channel's crystal in our DFT code (8 atoms): 26 s on 16 vCPUs (Intel Xeon).", "melt, quench and vibrations of the glass with PET-MAD, 6 runs (133 atoms): 1,193 to 2,616 s each on 4 vCPUs (AMD EPYC, Intel Xeon).", "r²SCAN relaxation of the glass in our DFT code, 4 runs (133 atoms): 79 to 290 s each on 16 vCPUs (AMD EPYC, Intel Xeon).", "levels of the glass in our DFT code, once with HSE06 and twice with dielectric-dependent PBE0, 4 runs (133 atoms): 159 to 554 s each on 16 vCPUs (AMD EPYC).", "r²SCAN relaxation of the glass in our DFT code, with no result, 2 runs: 426 to 489 s each on 16 vCPUs (AMD EPYC, Intel Xeon).", "melt and quench of the insulator on the channel with PET-MAD, 10 runs (255 atoms): 858 to 1,888 s each on 16 vCPUs (AMD EPYC, Intel Xeon).", "r²SCAN relaxation of the stack in our DFT code, 10 runs (255 atoms): 91 to 230 s each on 16 vCPUs (AMD EPYC, Intel Xeon)."]}